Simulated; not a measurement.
{"reaction": "Ga(acac)3 + HF → GaF(acac)2 + Hacac", "what": "Exchange of acac in tris(acetylacetonato)gallium with HF, in the gas", "ligands": {"acac": "acetylacetonato"}, "about": "Each species is calculated as one uncharged molecule in vacuum, in its lowest form found, whatever its form in a real solid, liquid or vapour. Molecules are chosen to fill series, and some have never been made.", "series": ["Exchange of acac in M(acac)3 with HF, in the gas", "Exchange of X in GaX3 with HF, in the gas", "Exchange of acac in Ga(acac)3 with a co-reactant, in the gas"], "method": {"program": "The DFT code, in Gaussian basis sets, with all electrons and scalar relativity (X2C).", "structures": "Shapes, conformers and spins were searched with the learned potential OrbMol-v2. The lowest few of each spin were then relaxed in PBE0-D3(BJ), which also gave the harmonic vibrations. That used x2c-TZVPPall on C and H, and the energies' basis on other atoms.", "energies": "Single points on those structures, each with a search for lower electronic states, in x2c-TZVPPall (quadruple zeta from K on) with added diffuse functions, and with no counterpoise correction. Open shells are unrestricted, and so is a singlet where that lowers it. Each species has the spin that is lowest in ωB97M-V, which is the main method. ωB97M(2) is a double hybrid.", "thermal_terms": "An ideal gas at 1 bar, of rigid rotors with PBE0-D3(BJ)'s unscaled harmonic vibrations. The entropy of modes under about 100 cm⁻¹ is damped by Grimme's formula. Only one conformer counts, so entropies and free energies of floppy molecules are rough. All the methods share these terms, and the spin–orbit shift.", "charges_and_bond_orders": "Intrinsic charges and spin populations come from the DFT code's own form of intrinsic atomic orbitals, and bond orders are Wiberg–Mayer indices in similar orbitals.", "spin_orbit_coupling": "Only degenerate radicals' first-order lowering is counted, from their PBE0 orbitals, or for a free atom from the DFT code's built-in PBE atom."}, "check_against_measurements": "This reaction counts as unchecked, as the check had too few cases like it. On 30 measured exchange enthalpies (nearly all the mean, per ligand, of replacing all of a centre's halides, methyls or hydrides with HF or water), ωB97M-V is off by a mean of 5 kJ/mol (11%), and passes the marks that were set beforehand.", "check_of_the_search": "Of 139 random reactions that were searched again, with 2.5 times the effort and other random starts, 0 of 263 species and 2 of 32 saddles came out over 4 kJ/mol lower. The largest fall in a barrier was 41 kJ/mol (13%). The reaction enthalpies moved by a mean of 0.1 kJ/mol (0.04%). That leaves out 1 whose repeat hadn't ended.", "products_less_reactants": {"enthalpy_at_298_K_kJ_per_mol": {"ωB97M-V": 20.9, "PBE0-D3(BJ)": 12.0, "r²SCAN-D4": 17.0, "ωB97M(2)": 22.5}, "agreement": "The 4 values agree on its sign. They span 10 kJ/mol, or 50% of ωB97M-V's.", "its_parts_kJ_per_mol": {"ωB97M-V electronic energy": 19.0, "spin–orbit shift": 0.0, "PBE0-D3(BJ) zero-point energy": 6.8, "heating to 298 K": -4.9}, "PBE0-D3(BJ)_entropy_at_298_K_J_per_mol_K": 67, "ωB97M-V_Gibbs_energy_at_1_bar_kJ_per_mol": {"298 K": 1, "500 K": -14, "700 K": -27}, "D3(BJ)_dispersion's_part_of_PBE0's_value_kJ_per_mol": 17.9}, "barrier": {"path": "One step, in the reactant's spin, in which one molecule of the co-reactant binds to the centre, and passes a hydrogen to the leaving ligand's donor atom. No other mechanism was searched, and one may be faster. Any complex of the two reactants isn't calculated here. Where a Lewis acid meets a base such as NH3 or H2O, the barrier from their complex can be higher by 100 kJ/mol or more.", "search": "It's the lowest found in 32 tries with the learned potential OrbMol-v2, refined in PBE0-D3(BJ). Only the potential's own saddle, which lies close by, was followed downhill to both sides.", "check_against_measurements": "This kind of step is unchecked, as the check had no such case. A check on 9 measured activation energies (of β-hydride elimination from alkyls of B, Al and Ga, and of the decay of SiH4, Si2H6 and GeH4) missed its marks, as only 5 gave a saddle in PBE0. With ωB97M-V added for such saddles, 9 of the same cases give one, and ωB97M-V is off by a mean of 10 kJ/mol (6.3%), and most on Si2H6, whose saddle lies under its products. Its changes between like molecules are 83% off, and too few are clear for a verdict.", "from_the_separate_reactants_to_the_saddle_without_tunnelling": {"enthalpy_at_298_K_kJ_per_mol": {"ωB97M-V": 58.3, "PBE0-D3(BJ)": 58.4, "r²SCAN-D4": 54.1, "ωB97M(2)": 63.6}, "agreement": "The 4 values agree on its sign. They span 10 kJ/mol, or 16% of ωB97M-V's.", "its_parts_kJ_per_mol": {"ωB97M-V electronic energy": 61.6, "spin–orbit shift": 0.0, "PBE0-D3(BJ) zero-point energy": 2.0, "heating to 298 K": -5.3}, "PBE0-D3(BJ)_entropy_at_298_K_J_per_mol_K": -141, "ωB97M-V_Gibbs_energy_at_1_bar_kJ_per_mol": {"298 K": 100, "500 K": 130, "700 K": 160}, "D3(BJ)_dispersion's_part_of_PBE0's_value_kJ_per_mol": -10.1}, "saddle_in_PBE0-D3(BJ)": {"imaginary_wavenumber_cm⁻¹": 216, "breaking": [{"bond": "F–H", "length_Å": 1.075, "order": 0.44}, {"bond": "Ga–O", "length_Å": 2.045, "order": 0.36}], "forming": [{"bond": "O–H", "length_Å": 1.279, "order": 0.34}, {"bond": "Ga–F", "length_Å": 2.169, "order": 0.22}], "moving_hydrogen's_intrinsic_charge_e": 0.42, "centre's_intrinsic_charge_e": 1.23, "atoms_Å": "Ga 0.000 0.000 0.000; C -2.435 3.418 0.322; C -1.914 2.049 0.619; O -0.879 1.718 -0.037; C -2.564 1.247 1.554; C -2.147 -0.038 1.903; C -2.911 -0.816 2.926; O -1.139 -0.635 1.418; H -2.735 3.464 -0.728; H -1.630 4.143 0.458; H -3.282 3.686 0.949; H -3.440 1.646 2.042; H -3.296 -1.725 2.460; H -2.230 -1.127 3.721; H -3.736 -0.248 3.350; C 2.283 -3.488 -0.064; C 1.873 -2.094 0.283; O 0.752 -1.736 -0.196; C 2.712 -1.299 1.059; C 2.480 0.042 1.349; C 3.526 0.840 2.051; O 1.428 0.692 1.037; H 1.469 -4.174 0.171; H 3.190 -3.794 0.453; H 2.449 -3.540 -1.143; H 3.648 -1.726 1.387; H 4.271 0.212 2.534; H 4.020 1.458 1.297; H 3.061 1.506 2.778; C -0.555 1.961 -3.363; C 0.634 1.497 -2.587; O 0.470 0.344 -1.960; C 1.786 2.208 -2.577; C 3.038 1.844 -1.936; C 4.144 2.868 -2.074; O 3.238 0.805 -1.331; H -0.829 1.204 -4.103; H -1.407 2.078 -2.689; H -0.366 2.902 -3.874; H 1.779 3.139 -3.130; H 5.053 2.494 -1.607; H 3.846 3.807 -1.601; H 4.336 3.087 -3.127; F -1.495 -0.650 -1.431; H -0.685 -0.207 -1.982"}}, "rates": {"method": "Transition-state theory for this one path, with no tunnelling or recrossing, for a free precursor molecule in 100 Pa of the co-reactant. It's capped where the step or its reverse would outrun the collisions of hard spheres 5 Å across. Where the two bind by over about 90 kJ/mol, most of the precursor can be held as their complex, and reacts more slowly than this. It's the forward rate alone, in the high-pressure limit, so a small molecule at a reactor's pressure can be far slower, and a surface far faster. The rates aren't checked against measurements, and an error of 10 kJ/mol changes one 8-fold at 300 °C. The methods share their entropies, whose error can be tenfold too, and isn't in the spread.", "200 °C": {"log10_of_the_rate_per_s": {"ωB97M-V": -3.9, "PBE0-D3(BJ)": -3.9, "r²SCAN-D4": -3.5, "ωB97M(2)": -4.5}, "spread_across_methods_in_powers_of_ten": 1.1, "in_ωB97M-V": {"set_by": "the saddle", "ΔH_kJ_per_mol": 57, "log10_of_the_prefactor_of_exp(−ΔH/RT)_per_s": 2.4}}, "300 °C": {"log10_of_the_rate_per_s": {"ωB97M-V": -2.8, "PBE0-D3(BJ)": -2.8, "r²SCAN-D4": -2.4, "ωB97M(2)": -3.3}, "spread_across_methods_in_powers_of_ten": 0.9, "in_ωB97M-V": {"set_by": "the saddle", "ΔH_kJ_per_mol": 56, "log10_of_the_prefactor_of_exp(−ΔH/RT)_per_s": 2.4}}, "400 °C": {"log10_of_the_rate_per_s": {"ωB97M-V": -2.0, "PBE0-D3(BJ)": -2.0, "r²SCAN-D4": -1.6, "ωB97M(2)": -2.4}, "spread_across_methods_in_powers_of_ten": 0.7, "in_ωB97M-V": {"set_by": "the saddle", "ΔH_kJ_per_mol": 56, "log10_of_the_prefactor_of_exp(−ΔH/RT)_per_s": 2.4}}}, "species": [{"species": "Ga(acac)3", "name": "tris(acetylacetonato)gallium", "formula": "C15H21GaO6", "spin": "singlet", "starts_relaxed": {"by the learned potential": 32, "by DFT, until clearly higher": 2}, "in_PBE0-D3(BJ)": {"bonds_to_the_centre": [{"ligand": "acac", "count": 3, "binds": "by 2 of its 2 possible donor atoms", "distances_Å": {"Ga–O": [1.957, 1.96]}, "sum_of_those_bonds'_orders": 0.88, "ligand's_intrinsic_charge_e": -0.39}], "angles_degrees": {"O–Ga–O": [89, 91, 179, 180]}, "centre's_charge_e": {"intrinsic": 1.18, "Bader": 2.09}, "dipole_moment_D": 0.14, "highest_filled_level_eV": -6.49, "orbital_gap_eV": 5.33, "zero_point_energy_kJ_per_mol": 891.7, "entropy_at_298_K_J_per_mol_K": 712, "strongest_harmonic_infrared_bands_[cm⁻¹,km/mol]": [[1447, 291], [1506, 259], [1530, 294], [1584, 1462], [1657, 1841]], "atoms_Å": "Ga 0.000 0.000 0.000; C -2.303 3.296 1.347; C -1.911 1.869 1.114; O -0.823 1.707 0.491; C -2.738 0.846 1.583; C -2.469 -0.516 1.427; C -3.432 -1.523 1.976; O -1.456 -1.002 0.847; H -2.362 3.810 0.386; H -1.519 3.787 1.926; H -3.253 3.388 1.869; H -3.643 1.126 2.101; H -3.791 -2.151 1.158; H -2.904 -2.177 2.674; H -4.279 -1.061 2.479; C 2.097 -3.662 -0.448; C 1.646 -2.379 0.180; O 0.821 -1.707 -0.503; C 2.145 -2.017 1.433; C 1.799 -0.844 2.109; C 2.407 -0.561 3.448; O 0.995 0.036 1.687; H 1.224 -4.293 -0.625; H 2.816 -4.199 0.167; H 2.539 -3.445 -1.423; H 2.847 -2.685 1.910; H 3.080 -1.350 3.777; H 2.951 0.384 3.396; H 1.609 -0.432 4.182; C -1.582 0.187 -3.932; C -0.620 0.396 -2.803; O -1.006 -0.042 -1.681; C 0.595 1.039 -3.046; C 1.557 1.300 -2.068; C 2.819 2.013 -2.448; O 1.466 0.985 -0.846; H -1.767 -0.883 -4.043; H -2.536 0.653 -3.678; H -1.216 0.593 -4.873; H 0.801 1.364 -4.055; H 3.674 1.388 -2.185; H 2.898 2.929 -1.859; H 2.857 2.257 -3.508"}}, {"species": "HF", "name": "hydrogen fluoride", "formula": "HF", "smiles": "F", "spin": "singlet"}, {"species": "GaF(acac)2", "name": "bis(acetylacetonato)fluorogallium", "formula": "C10H14FGaO4", "spin": "singlet", "starts_relaxed": {"by the learned potential": 32, "by DFT, until clearly higher": 2}, "in_PBE0-D3(BJ)": {"bonds_to_the_centre": [{"ligand": "F", "count": 1, "distances_Å": {"Ga–F": 1.762}, "bond_order": 0.63, "relaxed_force_constant_N_per_m": 362, "ligand's_intrinsic_charge_e": -0.6}, {"ligand": "acac", "count": 2, "binds": "by 2 of its 2 possible donor atoms", "distances_Å": {"Ga–O": [1.898, 1.966]}, "sum_of_those_bonds'_orders": 0.95, "ligand's_intrinsic_charge_e": -0.35}], "angles_degrees": {"F–Ga–O": [94, 119], "O–Ga–O": [86, 91, 122, 172]}, "centre's_charge_e": {"intrinsic": 1.3, "Bader": 2.08}, "dipole_moment_D": 4.14, "highest_filled_level_eV": -6.99, "orbital_gap_eV": 5.48, "zero_point_energy_kJ_per_mol": 600.5, "entropy_at_298_K_J_per_mol_K": 585, "strongest_harmonic_infrared_bands_[cm⁻¹,km/mol]": [[1454, 253], [1474, 170], [1515, 173], [1588, 1167], [1657, 1116]], "atoms_Å": "Ga 0.000 0.000 0.000; F 1.596 -0.044 -0.744; C 0.470 -3.758 1.920; C -0.110 -2.718 1.014; O 0.347 -1.552 1.156; C -1.103 -3.074 0.090; C -1.711 -2.167 -0.763; C -2.797 -2.614 -1.687; O -1.430 -0.922 -0.841; H 0.001 -4.731 1.792; H 1.540 -3.839 1.719; H 0.362 -3.429 2.955; H -1.426 -4.103 0.056; H -3.697 -2.027 -1.491; H -2.497 -2.404 -2.715; H -3.021 -3.673 -1.581; C -1.013 3.770 -1.672; C -0.734 2.739 -0.624; O -0.593 1.559 -1.041; C -0.654 3.119 0.724; C -0.429 2.223 1.756; C -0.405 2.696 3.173; O -0.235 0.966 1.616; H -0.169 3.803 -2.363; H -1.176 4.759 -1.250; H -1.888 3.465 -2.248; H -0.798 4.160 0.973; H 0.567 2.458 3.611; H -0.591 3.765 3.255; H -1.156 2.148 3.745"}}, {"species": "Hacac", "name": "acetylacetone (enol)", "formula": "C5H8O2", "smiles": "CC(=O)/C=C(/C)O", "spin": "singlet"}], "run_times": ["search over shapes, conformers and spins, with the learned potential OrbMol-v2, 4 runs (2 to 43 atoms): 10 to 576 s each on 4 vCPUs (AMD EPYC).", "PBE0-D3(BJ) relaxations and vibrations, in the DFT code (43 atoms): 545 s on 32 vCPUs (AMD EPYC).", "single points in four functionals, with PBE0's charges and bond orders, in the DFT code, 2 runs (43 to 45 atoms): 218 to 297 s each on 32 vCPUs (AMD EPYC).", "PBE0-D3(BJ) relaxations and vibrations, in the DFT code, 2 runs (2 to 15 atoms): 4 to 47 s each on 4 vCPUs (AMD EPYC).", "single points in four functionals, with PBE0's charges and bond orders, in the DFT code, 2 runs (2 to 15 atoms): 9 to 66 s each on 4 vCPUs (AMD EPYC).", "PBE0-D3(BJ) relaxations and vibrations, in the DFT code (30 atoms): 415 s on 16 vCPUs (AMD EPYC).", "single points in four functionals, with PBE0's charges and bond orders, in the DFT code (30 atoms): 149 s on 16 vCPUs (AMD EPYC).", "search for the saddle point, with the learned potential OrbMol-v2 (45 atoms): 2,804 s on 4 vCPUs (AMD EPYC).", "PBE0-D3(BJ) saddle search and vibrations, in the DFT code (45 atoms): 526 s on 32 vCPUs (AMD EPYC)."]}